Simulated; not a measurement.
{"formula": "In2GaAlTe4", "space_group": "C2", "property": "Bader charges", "method": {"name": "r²SCAN+rVV10, with Bader's analysis of the density", "program": "our DFT code", "known_error": "In our tests on over 100 crystals, our DFT code's and VASP's mean charges of an element differed by 0.01 e in the median, and by about 0.3 e at most, in perchlorates, where our DFT code's match a calculation with all the electrons."}, "notes": ["A Bader charge is not an oxidation state: in a salt it's usually smaller, and in an alloy it also counts how the atoms share the space.", "Our own script averages the atoms' charges, and gives any maximum of the density on a bond between two like atoms of a non-metal or metalloid to those atoms.", "The values leave out spin–orbit coupling.", "The remaining notes are on the crystal's structure and ground state.", "Without spin–orbit coupling, a narrow gap in r²SCAN+rVV10 of a compound of Sb, Te, Hg or Tl can be too wide as well as too narrow."], "values": {"mean_charges_e": {"In": 0.53, "Ga": 0.66, "Al": 1.93, "Te": -0.91}, "mean_basin_volumes_Å3": {"In": 29.7, "Ga": 18.4, "Al": 9.1, "Te": 43.2}}, "structure": {"cell": {"a": 8.89, "b": 10.439, "c": 7.126, "beta": 128.2}, "sites": [["In", "2a", 0, 0, 0], ["In", "2b", 0, 0.2508, 0.5], ["Ga", "2a", 0, 0.4194, 0], ["Al", "2b", 0, 0.6703, 0.5], ["Te", "4c", 0.2071, 0.5295, 0.429], ["Te", "4c", 0.2175, 0.7795, 0.9253]], "relaxed_in": "r²SCAN+rVV10", "starting_structure": "a calculated one from the Alexandria database"}, "ground_state": {"method": "r²SCAN+rVV10", "program": "our DFT code", "energy_above_hull_meV_per_atom": 118, "magnetic_order": "none"}, "run_times": {"this_property": ["Our DFT code, r²SCAN+rVV10 single point with Bader charges (8 atoms, 168 k-points): 48 s on 4 vCPUs (AMD EPYC)."]}}